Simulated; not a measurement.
{"formula": "Ni3Se4", "space_group": "P-1", "property": "altermagnetism and spin splitting", "method": {"name": "r²SCAN", "program": "dft", "known_error": "Its classing of a given order agreed with a second analysis for all 137 antiferromagnets in our tests, so it is as sure as the calculated order and structure."}, "notes": ["These values belong to the calculated collinear order, which may well not be the real one, and another order would have others.", "The remaining notes are on the crystal's structure and ground state.", "Without a U, r²SCAN can turn an insulating sulfide or selenide with moments into a metal, as r²SCAN did GaV₄S₈ in our tests, though most such metals had no gap in HSE06 either.", "r²SCAN can give a metal moments that are too large, or that the real one lacks, and can choose the wrong order."], "structure": {"cell": {"a": 3.741, "b": 6.147, "c": 6.116, "alpha": 63.39, "beta": 77.04, "gamma": 86.34}, "sites": [["Ni", "1a", 0, 0, 0], ["Ni", "2i", 0.3285, 0.2934, 0.4607], ["Se", "2i", 0.1136, 0.4561, 0.7466], ["Se", "2i", 0.4098, 0.0433, 0.2473]], "relaxed_in": "r²SCAN", "starting_structure": "a calculated one from the Alexandria database"}, "values": {"is_altermagnet": false, "largest_spin_moment_within_a_sphere_μB": 0.89}, "ground_state": {"method": "r²SCAN", "program": "dft", "energy_above_hull_meV_per_atom": 47, "magnetic_order": "antiferromagnetic"}, "notes_on_the_results": {"notes": ["In the calculated order, spins are parallel out to 2.96 Å, and opposed in all of the Ni2–Ni2 pairs at 3.18 Å and in none at 3.53 Å. An element's sites are numbered as they come in the structure. The real crystal's pattern can be another.", "It isn't an altermagnet, since a translation takes one spin's atoms to the other's, which makes the two spins' bands the same at every k-point. None of the orders that were searched is one.", "The remaining notes are on the crystal's structure and ground state.", "The crystal lies 47 meV per atom above another structure of this formula, one from the Materials Project in space group Fd-3m."]}}